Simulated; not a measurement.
{"formula": "Zr2As3Se", "space_group": "P4mm", "property": "optical response and colour of a metal", "method": {"name": "r²SCAN", "program": "dft", "known_error": "In our tests on 21 metals, its reflectance near 633 nm missed the measured one by 4 percentage points in the median, but by 19 to 28 in copper, TiN and AuAl₂, and in an earlier test by 38 in VN."}, "notes": ["The spectrum is that of independent particles, without local fields or spin–orbit coupling. The free electrons' damping isn't calculated, but taken as 0.1 eV. The transitions between bands are smeared by 0.1 eV, and their lifetimes, which would smooth peaks and dips, are left out.", "A reflectance is a flat surface's at normal incidence, and the colour is that of its mirror reflection in daylight. They and ε are means over polarisations. The film is free-standing and has that mean ε, and the sunlight is AM1.5G. The sphere is far smaller than the wavelength, and a value for a range is a mean over photon energy.", "The lowest plasmon is taken as the first energy at which ε₁ rises through zero with an ε₂ under 2, or under 5 if that zero is sharp. The strongest peak of energy loss can lie far higher. Over 8 eV ε₁ often grazes zero, so the plasmon can be many eV wide, and another zero could have counted. Its energy hasn't been tested against measurement."], "structure": {"cell": {"a": 3.804, "c": 8.093}, "sites": [["Zr", "1a", 0, 0, 0], ["Zr", "1b", 0.5, 0.5, 0.4695], ["As", "1a", 0, 0, 0.3575], ["As", "2c", 0.5, 0, 0.7363], ["Se", "1b", 0.5, 0.5, 0.1137]], "relaxed_in": "r²SCAN", "starting_structure": "a calculated one from the Materials Project"}, "values": {"unscreened_plasma_energy_of_free_electrons_eV": 4.8, "least_unscreened_plasma_energy_over_polarisations_eV": 1.23, "polarisation_of_plasmon_and_onset": "across c", "lowest_plasmon_eV": 18.98, "interband_onset_eV": null, "reflectance_percent": {"450 nm": 50, "550 nm": 54, "633 nm": 50, "650 nm": 51}, "permittivity_at_633_nm": {"ε1": 9.5, "ε2": 20}, "interband_ε2": {"0.5 eV": 7.3, "0.75 eV": 8.3, "1 eV": 11, "1.25 eV": 15, "1.5 eV": 21, "2 eV": 20, "3 eV": 17, "5 eV": 15}, "colour_CIELAB": {"L*": 78, "a*": -3, "b*": 2, "C*": 4}, "sunlight_absorbed_by_an_opaque_piece_percent": 47, "daylight_through_a_10_nm_film_percent": 21, "width_of_hyperbolic_range_eV": 0.57, "absorption_of_a_small_sphere_in_water_um2_per_um3": {"400 to 700 nm": 11, "700 to 1350 nm": 4.5}, "mean_interband_ε2_from_800_to_2500_nm": 13}, "ground_state": {"method": "r²SCAN", "program": "dft", "energy_above_hull_meV_per_atom": 37, "magnetic_order": "none"}, "notes_on_the_results": {"notes": ["The free electrons' plasma energy is 4.80 eV (5.8 across c and 1.2 along c). The plasmon is given for light polarised across c, where the crystal conducts best. That polarisation's ε₁ first rises through zero at 1.08 eV, but with an ε₂ of 17 that is too damped to count as a plasmon. The lowest zero that is sharp, or has little loss, is the plasmon at 18.98 eV.", "Up to 8 eV, the mean ε₂ of the transitions between bands has a local peak of 22 at 2.2 eV. For light polarised across c, the ε₂ of the transitions between bands is already over 1 at 0.3 eV, the lowest energy that is looked at, so no onset is given. A clear window, in which it stays under 1 just above the plasmon, is looked for only where the plasmon lies under 5 eV.", "At 633 nm, depending on the polarisation, it reflects 52% across c and 47% along c, a contrast of 5 points.", "The absorption of a small sphere of it in water has no strong, clear peak between 0.5 and 5 eV, but rises to 36 μm² per μm³ by 5 eV. The sphere's plasmon needs ε₁ near −3.5 and a small ε₂.", "From 0.3 eV, the lowest energy that is looked at, to 0.87 eV the crystal is hyperbolic: ε₁ is negative for one polarisation and positive for another, and in both larger in size than ε₂. The loss matters least at 0.43 eV, where ε is −146 + 50i across c and 16 + 3.0i along c. Its upper end is set by the negative ε₁, and just beyond it ε is −15 + 16i across c."]}, "run_times": {"this_property": ["r²SCAN single point with independent-particle optics (6 atoms, 512 k-points, 89 bands, k·p interpolation between the k-points): 74 s on 4 vCPUs (AMD EPYC)."]}}